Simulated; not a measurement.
{"formula": "TiMo3N4", "space_group": "Pm-3m", "property": "dilute substitutional solute", "of": {"solute": "Cu"}, "method": {"name": "r²SCAN supercell, relaxed in a fixed cell and corrected for its strain", "program": "dft", "known_error": "In pure non-magnetic metals, plain r²SCAN missed 22 measured heats of solution by 0.13 eV on average and up to 0.5, 32 changes of volume by 0.6 Å³ and up to 3.8, with transition metals' the worst, and 18 bindings with a vacancy by 0.07 eV and up to 0.2, and all three heats at saturation were 0.3 to 0.7 eV too high; no compound was checked; no magnet was checked in this functional."}, "notes": ["Those differ slightly, which adds to the error of any difference between the runs, and can by itself fail a check.", "No site between the atoms was calculated. Each relaxation kept its starting symmetry, so a lower form with less would have been missed. Zero-point motion and the entropy of vibrations are left out.", "An element's sites are numbered in the order in which the structure lists them."], "caution": "The crystal's structure or ground state is in some doubt; see the notes after the results.", "values": {"heat_of_solution_from_its_element_eV": null, "heat_of_solution_at_saturation_eV": null, "change_of_volume_Å3_per_solute_atom": null}, "structure": {"cell": {"a": 4.32}, "sites": [["Ti", "1a", 0, 0, 0], ["Mo", "3c", 0, 0.5, 0.5], ["N", "1b", 0.5, 0.5, 0.5], ["N", "3d", 0.5, 0, 0]], "relaxed_in": "r²SCAN", "starting_structure": "an ordered model of a disordered alloy, made by putting other elements into a structure from the Materials Project or the Crystallography Open Database and relaxing it with the learned potential PET-OMat"}, "ground_state": {"method": "r²SCAN", "program": "dft", "energy_above_hull_meV_per_atom": 311, "magnetic_order": "ferrimagnetic"}, "notes_on_the_results": {"notes": ["One atom of Cu took the place of one of Mo or Ti or N in a ferrimagnetic supercell of 72 atoms that repeats every 9.7 Å, and the atoms were relaxed in the fixed cell. Each of six unlike sites was calculated.", "With the Cu on Mo, a check fails. The crystal itself has a lower form, into which the defect lets it relax. With the atom put back, the supercell of 72 atoms relaxes to 113 meV per atom under the crystal, or 8.12 eV in all. There N has moved furthest, by 0.30 Å, and to within 0.1 Å the space group is R-3. It changes the moments of atoms over 5.3 Å away by up to 1.7 μB, so the supercell has left the crystal's magnetic state. With the Cu on Mo, a check fails. The crystal itself has a lower form, into which the defect lets it relax. With the atom put back, the supercell of 72 atoms relaxes to 113 meV per atom under the crystal, or 8.12 eV in all. There N has moved furthest, by 0.30 Å, and to within 0.1 Å the space group is R-3. It changes the moments of atoms over 5.3 Å away by up to 0.8 μB, so the supercell has left the crystal's magnetic state. So the numbers below are only as calculated, and none counts as a value.", "Its heat of solution on Mo is −0.36 eV, counted from fcc Cu (space group Fm-3m), so dissolving it gives off heat. That is for the growth of the host that favours the solute most, with a chemical potential, counted from the element at 0 K, of 0.00 eV for Mo, in equilibrium with solid Mo₅N₆ (structure by analogy) and solid TiN from the Materials Project. It would be −0.36 eV on Mo, 1.67 eV on Ti, 1.97 eV on N1, 2.95 eV on N2 and 2.96 eV on N2, in the growth that favours each. None of the compounds of Cu that were calculated would form first in that growth, so the heat at saturation is the same. With little or no cost even then, it may dissolve far beyond the dilute limit, or form a compound that isn't listed. The host lies 311 meV per atom above its competing phases, which set the chemical potentials. Its own atoms' are on average that much higher, and one element's may be several times that, which would shift the heats.", "Relaxing moves the nearest atoms: 6 N by between 0.05 Å inwards and 0.06 Å outwards. By the cell's stress and the host's bulk modulus, each atom of Cu would shrink the crystal by 2.1 Å³, or 20% of a mean atom's volume. The Cu has next to no moment. It changes the crystal's net moment by −4.31 μB. The supercell loses most of its net moment, so a lone defect's effect on the moment may be very different.", "With the Cu on Ti, a check fails. The crystal itself has a lower form, into which the defect lets it relax. With the atom put back, the supercell of 72 atoms relaxes to 108 meV per atom under the crystal, or 7.75 eV in all. There Mo has moved furthest, by 0.33 Å, and to within 0.1 Å the space group is P-1. It changes the moments of atoms over 5.3 Å away by up to 0.8 μB, so the supercell has left the crystal's magnetic state. With the Cu on N1, a check fails. The crystal itself has a lower form, into which the defect lets it relax. With the atom put back, the supercell of 72 atoms relaxes to 113 meV per atom under the crystal, or 8.12 eV in all. There N has moved furthest, by 0.30 Å, and to within 0.1 Å the space group is R-3. With the Cu on N2, a check fails. The crystal itself has a lower form, into which the defect lets it relax. With the atom put back, the supercell of 72 atoms relaxes to 113 meV per atom under the crystal, or 8.12 eV in all. There N has moved furthest, by 0.30 Å, and to within 0.1 Å the space group is R-3. It changes the moments of atoms over 5.3 Å away by up to 0.5 μB, so the supercell has left the crystal's magnetic state. With the Cu on N2, a check fails. The crystal itself has a lower form, into which the defect lets it relax. With the atom put back, the supercell of 72 atoms relaxes to 113 meV per atom under the crystal, or 8.12 eV in all. There N has moved furthest, by 0.30 Å, and to within 0.1 Å the space group is R-3. That bears on no value, but does on any figure above for that site or pair.", "The remaining notes are on the crystal's structure and ground state.", "Only some starts reach its moments, and DFT often gives such a metal moments that the real one lacks, so this one's may not be real."]}, "run_times": {"this_property": ["Choice of a supercell: 2 s on 16 vCPUs (AMD EPYC).", "r²SCAN single point, 27 runs (spin-polarised): from 60 s to 9.7 min (both of those: 8 atoms, 1,944 k-points) on 16 vCPUs (AMD EPYC), summing to 2.0 h.", "r²SCAN relaxation in a fixed cell, 12 runs (72 atoms, 3×3×3 k-mesh, spin-polarised): from 84 s (2 steps) to 6.7 min (16 steps) on 16 vCPUs (AMD EPYC), summing to 45 min.", "r²SCAN relaxation in a fixed cell, with its SCF unconverged, 2 runs (72 atoms, 3×3×3 k-mesh, spin-polarised): 13 min each on 16 vCPUs (AMD EPYC).", "r²SCAN relaxation in a fixed cell, 2 runs (72 atoms, 3×3×3 k-mesh, spin-polarised, 16 steps): 2.3 to 2.5 h each on 32 vCPUs (AMD EPYC).", "Together these used 203 vCPU-hours.", "Its runs, timed or not, include those on the perfect crystal, but not any shared ones behind its elements' energies and its competing phases."]}}